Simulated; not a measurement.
{"formula": "Sc2HfVO6", "space_group": "R3", "property": "band gap", "method": {"name": "HSE06, without phonons or spin–orbit coupling, but for the values that name the coupling", "program": "dft", "known_error": "In our tests on seven magnetic oxides of Ti or V, HSE06's gap was 0.9 to 2.2 eV wider than the measured one."}, "notes": ["Whether the gap is direct is judged in the zone of the magnetic cell, which is twice as large as the crystal's primitive cell and folds its bands.", "Excitations within a partly filled d shell can absorb light far below this gap.", "That is with the moments along c, and is only an estimate, since a magnet's band edges may be other states in the two methods.", "The remaining notes are on the crystal's structure and ground state.", "r²SCAN+U can choose the wrong magnetic order, or give one to a crystal that really has none."], "values": {"band_gap_eV": 2.92, "gap_type": "indirect", "least_direct_gap_eV": 3.05, "band_gap_with_spin_orbit_eV": 2.9, "sizes_of_the_largest_moments_within_atomic_spheres_μB": {"V": 2.23}}, "structure": {"cell": {"a": 5.333, "c": 14.326}, "sites": [["Sc", "3a", 0, 0, 0], ["Sc", "3a", 0, 0, 0.4956], ["Hf", "3a", 0, 0, 0.2076], ["V", "3a", 0, 0, 0.7025], ["O", "9b", 0.0061, 0.7091, 0.1052], ["O", "9b", 0.0312, 0.3581, 0.2695]], "relaxed_in": "r²SCAN+U (U = 1 eV on V)", "starting_structure": "a calculated one from the Alexandria database"}, "ground_state": {"method": "r²SCAN+U", "program": "dft", "energy_above_hull_meV_per_atom": 47, "band_gap_eV": 1.97, "band_gap_with_spin_orbit_eV": 1.95, "magnetic_order": "antiferromagnetic"}, "notes_on_the_results": {"notes": ["The gap with spin–orbit coupling is HSE06's, less the 0.02 eV that the coupling takes from the gap in r²SCAN+U on this structure."]}, "run_times": {"this_property": ["HSE06 single point with band energies (20 atoms, 36 k-points, bands at 11 k-points, spin-polarised): 2.1 min on 16 vCPUs (Intel Xeon)."]}}